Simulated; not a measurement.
{"formula": "Zn5Al", "space_group": "C2/m", "property": "plasma frequency and Fermi velocity", "method": {"name": "r²SCAN", "program": "The DFT code and BoltzTraP2 26.3.1", "known_error": "In our tests on 28 metals, its plasma frequencies missed the measured ones by 13% in the median and were mostly too high, most of all in the magnets Fe and FeSn, at 1.7 and 2.6 times the measured."}, "notes": ["BoltzTraP2 interpolated the bands from 15322 irreducible k-points. The sums over the Fermi surface are at 300 K, without spin–orbit coupling. The plasma frequency is Drude's, unscreened. All electrons are taken to have one mean free path λ, which isn't calculated. Correlations that make electrons heavier are left out."], "structure": {"cell": {"a": 8.99, "b": 2.761, "c": 7.779, "beta": 114.21}, "sites": [["Zn", "2a", 0, 0, 0], ["Zn", "4i", 0.3325, 0, 0.6696], ["Zn", "4i", 0.334, 0, 0.1647], ["Al", "2c", 0, 0, 0.5]], "relaxed_in": "r²SCAN", "starting_structure": "a calculated one from the Alexandria database"}, "values": {"plasma_frequency_eV": 10.31, "rms_fermi_velocity_1e5_m_per_s": 14.5, "resistivity_times_mean_free_path_1e-16_ohm_m2": 7.07, "lowest_plasma_frequency_eV": 9.44, "highest_plasma_frequency_eV": 11.16, "resistivity_times_mean_free_path_along_best_axis_1e-16_ohm_m2": 6.35, "resistivity_times_mean_free_path_along_worst_axis_1e-16_ohm_m2": 8.09}, "ground_state": {"method": "r²SCAN", "program": "dft", "energy_above_hull_meV_per_atom": 34, "magnetic_order": "none"}, "notes_on_the_results": {"notes": ["The plasma frequency is 11.16 eV at 17° from [101], 10.27 along b and 9.44 at 8° from [10−1], with a root mean square of 10.31. On their own k-mesh, these sums have 0.28 states per eV and atom at the Fermi level.", "The resistivity times λ is 6.35 × 10⁻¹⁶ Ω m² at 19° from [101], 6.98 along b and 8.09 at 10° from [10−1], with a harmonic mean of 7.07."]}, "run_times": {"this_property": ["r²SCAN single point with band energies (6 atoms, 576 k-points, bands at 216 k-points): 17 s on 4 vCPUs (Intel Xeon).", "r²SCAN single point with band energies, 24 runs (6 atoms, 576 k-points): from 5 s (bands at 831 k-points) to 11 s (bands at 1,179 k-points) on 16 vCPUs, summing to 3.5 min.", "BoltzTraP2, band interpolation and Boltzmann transport, 3 runs (6 atoms, 5 bands): from 11 s (614 irreducible k-points) to 17 s (1,662 irreducible k-points) on 4 vCPUs (AMD EPYC), summing to 40 s.", "BoltzTraP2, band interpolation and Boltzmann transport, 2 runs (6 atoms, 5 bands): 67 s (4,730 irreducible k-points) and 12 min (15,322 irreducible k-points) on 32 vCPUs.", "Together these used 7.9 vCPU-hours."]}}